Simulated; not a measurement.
{"formula": "HfCoBi", "space_group": "F-43m", "property": "second-order optical susceptibility", "method": {"name": "r²SCAN perturbation theory to third order, for the electrons at low frequency with the ions held", "program": "The DFT code, with our own scripts for the figures over directions", "known_error": "In our tests on CdTe, ZnGeP₂, GaAs and ZnO, whose gaps in r²SCAN are under 1.5 eV, the largest entries were 1.2, 1.2, 1.35 and 3.2 times those measured with infrared light (ZnO's by Zu et al., arXiv:2304.14532), and a smaller entry was far rougher."}, "notes": ["The response has local fields but no excitons, and keeps r²SCAN's own gap, which is about 1.1 eV on its k-mesh, though a mesh can miss the band edges.", "d is half of χ⁽²⁾, in Voigt's notation with x, y and z along a, b and c. Symmetry, and Kleinman's at low frequency, gives the entries that aren't listed, and all change sign in the inverted crystal.", "A powder's d is Kurtz and Perry's root mean square over orientations, which ignores phase matching. The largest d is a size, without its sign.", "Miller's ratio is the powder's d over the cube of the mean linear susceptibility.", "A direction in square brackets is a lattice vector's.", "If spin–orbit coupling, which this response leaves out, makes the real gap narrower than r²SCAN's is without it, the electrons' response is probably larger, and if it closes or inverts the gap these values don't hold.", "The tests that give the known error had no compound of Bi."], "caution": "The crystal's structure or ground state is in some doubt; see the notes after the results.", "structure": {"cell": {"a": 6.151}, "sites": [["Hf", "4a", 0, 0, 0], ["Co", "4c", 0.25, 0.25, 0.25], ["Bi", "4b", 0.5, 0.5, 0.5]], "relaxed_in": "r²SCAN", "starting_structure": "a calculated one, made by putting other elements into a structure from the Materials Project or the Crystallography Open Database and relaxing it with the learned potential PET-OMat"}, "values": {"powder_d_pm_per_V": 115, "largest_d_with_pump_and_harmonic_polarised_alike_pm_per_V": 157, "light_polarised_for_that_d": "along [111]", "d_pm_per_V": {"d14": -136}, "refractive_index": 4.267, "miller_ratio_pm_per_V": 0.023}, "ground_state": {"method": "r²SCAN", "program": "dft", "energy_above_hull_meV_per_atom": 0, "magnetic_order": "none"}, "notes_on_the_results": {"notes": ["The remaining notes are on the crystal's structure and ground state.", "Spin–orbit coupling narrows the gap in r²SCAN little, if at all. In our tests on such compounds of Pb, Bi or Po, that gap was typically 20 to 30% narrower than HSE06's, which may itself be too wide."]}, "run_times": {"this_property": ["r²SCAN DFPT Raman tensors and χ⁽²⁾ with their ground state (3 atoms, 6×6×6 k-mesh, further k-points of its own for the field's response): 61 s on 16 vCPUs (AMD EPYC)."]}}